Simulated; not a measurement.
{"material": "amorphous Si₃₇Ge₂₃Te₄₀", "nominal_atomic_percent": {"Ge": 23.0, "Si": 37.0, "Te": 40.0}, "how_its_cells_were_made": "A learned potential (a NEP) cooled 6 melts of about 100 atoms (starting temperature 1200 K) at 0.7 K/ps, under 0.3 GPa, and another, PET-MAD, annealed them. VASP, in r²SCAN+rVV10 without spin, then relaxed each glass's atoms and volume at 0 K. The melts were cooled under a load, which was chosen to bring six trial glasses near their measured densities. So fast a quench leaves more disorder than a real glass has, and the composition may really crystallise or unmix.", "cell": "Number 6 of 6. One cell's values scatter about the glass's.", "atoms_in_the_cell": {"Ge": 23, "Si": 37, "Te": 40}, "structure": {"method": "A learned potential's quench, last relaxed in r²SCAN+rVV10 by our DFT code.", "cubic_cell_side_angstrom": 14.334, "positions_angstrom": {"Ge": [[0.2, 12.34, 0.04], [7.16, 11.67, 0.13], [2.13, 4.09, 0.4], [9.06, 6.27, 13.94], [10.34, 12.84, 8.46], [2.26, 9.46, 2.67], [5.04, 12.3, 4.98], [4.24, 4.87, 8.68], [1.33, 11.14, 12.49], [10.39, 7.82, 9.97], [2.64, 9.69, 5.15], [11.57, 0.17, 14.03], [8.6, 9.53, 9.53], [14.26, 4.74, 1.57], [8.15, 12.25, 12.18], [6.45, 10.88, 9.24], [9.09, 0.52, 7.86], [0.52, 8.73, 6.13], [11.73, 10.88, 11.64], [14.06, 11.55, 8.57], [11.51, 8.0, 7.69], [4.42, 1.17, 12.66], [10.02, 11.54, 6.35]], "Si": [[5.04, 0.5, 0.56], [4.97, 7.29, 0.95], [6.28, 5.1, 3.4], [9.23, 4.56, 1.22], [5.69, 3.89, 1.44], [7.85, 0.37, 5.8], [4.38, 13.63, 11.1], [7.62, 3.04, 0.49], [4.66, 5.13, 12.06], [12.59, 3.3, 4.69], [1.06, 4.79, 5.97], [13.98, 10.61, 10.77], [7.23, 7.75, 0.33], [12.64, 13.47, 8.61], [9.74, 11.51, 10.42], [3.66, 11.7, 12.19], [4.81, 11.09, 14.15], [11.1, 2.04, 3.29], [11.51, 8.51, 11.94], [6.57, 13.02, 10.46], [12.57, 2.65, 6.95], [5.6, 3.01, 11.66], [0.04, 6.64, 4.98], [7.75, 3.22, 12.5], [13.0, 9.92, 7.12], [4.28, 5.21, 0.05], [10.57, 2.4, 8.16], [1.98, 12.2, 8.02], [7.63, 0.66, 9.75], [9.95, 5.49, 10.16], [9.2, 14.2, 13.16], [3.19, 10.25, 8.34], [6.42, 6.5, 11.27], [8.36, 5.37, 11.84], [10.99, 2.13, 10.46], [8.96, 1.5, 11.51], [3.61, 9.21, 0.64]], "Te": [[14.18, 4.25, 8.14], [4.4, 1.98, 2.49], [0.3, 5.42, 13.38], [5.26, 10.16, 6.85], [4.33, 9.77, 10.57], [6.9, 8.77, 12.37], [11.43, 3.35, 1.08], [0.77, 2.89, 4.33], [11.93, 4.34, 11.25], [8.03, 9.73, 1.67], [6.12, 6.87, 8.81], [11.91, 11.76, 14.11], [3.76, 12.84, 1.37], [4.9, 7.21, 3.46], [8.67, 5.95, 3.27], [12.21, 14.2, 2.51], [1.97, 2.06, 12.92], [0.3, 0.56, 0.79], [8.46, 2.52, 4.54], [2.6, 5.54, 10.71], [5.98, 3.83, 5.51], [13.53, 0.33, 6.58], [12.81, 0.37, 10.85], [11.28, 7.59, 14.25], [1.81, 8.21, 8.38], [12.0, 5.8, 4.63], [9.12, 9.13, 6.89], [12.15, 11.03, 5.01], [0.44, 11.3, 2.4], [7.66, 0.4, 0.9], [5.4, 0.17, 6.4], [0.64, 7.26, 2.57], [5.86, 2.42, 9.22], [2.22, 12.43, 5.46], [2.62, 14.28, 9.33], [8.42, 12.57, 4.55], [13.77, 8.06, 10.79], [3.36, 5.71, 6.26], [9.25, 4.55, 7.92], [1.68, 8.68, 13.39]]}}, "density": {"method": "The volume that VASP's r²SCAN+rVV10 gave after the learned potential's quench.", "known_error": "It was about 4% under the measured density in 32 chalcogenide glasses and films.", "g_per_cm3": 4.41}, "thermal_conductivity": {"method": "Calculated by the harmonic theory of Allen and Feldman, in r²SCAN+rVV10 without spin, by our plane-wave PAW DFT code. That relaxed the cell's atoms again at its volume, to 0.003 eV/Å, and found its force constants by perturbation theory, at 300 eV and Γ. They were interpolated to 4×4×4 wavevectors, with the long-ranged forces of the Born charges. A mode's diffusivity sums its couplings to the others by the heat flux, and we gave that sum's delta function a Gaussian's standard deviation of 0.49 meV, which is four spacings of the lower half of the modes. The modes have Bose–Einstein statistics, and the structure is frozen at every temperature. Anharmonicity, the long free paths of sound waves, any electrons' heat and a film's interfaces are left out.", "known_error": "It usually reads low, and it failed its check on changes. For about 35 chalcogenide glasses and films at room temperature, it gave a median of about 0.75 of the measured value, and 0.6 to 1.15 for eight in ten. Most bulk selenides read about 0.7, as did Ge₂Sb₂Te₅, the best-measured film, while one laboratory's films and two Te-rich glasses mostly read high. It followed the changes among bulk Ge–Ga–Se glasses, but among like tellurides it did worse than assuming none. Other temperatures are unchecked, and many such glasses soften or crystallise below 600 K.", "at_300_k_w_per_m_k": 0.155, "along_x_y_and_z_at_300_k_w_per_m_k": [0.167, 0.166, 0.131], "by_temperature_w_per_m_k": {"100 K": 0.134, "150 K": 0.145, "200 K": 0.15, "250 K": 0.153, "300 K": 0.155, "400 K": 0.157, "500 K": 0.158, "600 K": 0.158}}, "dielectric_response": {"method": "Perturbation theory in r²SCAN+rVV10 by our DFT code, on one shifted k-point, with the ions' part from the harmonic modes at Γ. One soft mode can dominate that part in a cell.", "known_error": "These weren't checked against measurements, and defect levels in a quenched cell's gap can inflate them. In 99 chalcogenide cells the electronic constant was a median 6% above that of a method in VASP, and the static one 9%. In this cell, the program warned that the k-points may be too few for this response.", "electronic_dielectric_constant": 15.0, "static_dielectric_constant": 21.5, "mean_born_charges_e": {"Ge": 0.88, "Si": 0.68, "Te": -1.13}}, "run_times": ["r²SCAN+rVV10 relaxation, perturbation theory with a field and Allen–Feldman sums in our DFT code (100 atoms): 876 s on 16 vCPUs (AMD EPYC)."]}